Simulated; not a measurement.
{"formula": "BaIn2Ga2", "space_group": "I4/mmm", "property": "electric field gradients and quadrupole couplings", "method": {"name": "r²SCAN", "program": "dft", "known_error": "In our tests on 74 crystals, 83 quadrupole couplings of various elements lay typically 10% from the measured ones, and within 25% four times in five, though small ones can be far off."}, "notes": ["The gradients are for atoms at rest. Vzz is the tensor's principal value of largest size. A coupling is the size of eQVzz/h, for the isotope's tabulated quadrupole moment Q (Stone, IAEA, INDC(NDS)-0833, 2021).", "Spin–orbit coupling is left out, which can move the gradients at and beside In. In our tests it moved some heavy elements' by next to nothing, and Bi's in Bi₂Se₃ by over half."], "caution": "Some of these results are doubtful; see the notes after them.", "values": {"sites": {"Ba": {"Vzz_1e21_V_per_m2": 2.38, "asymmetry": 0.0, "isotope": "137Ba", "quadrupole_coupling_size_MHz": 13.6, "highest_NQR_line_MHz": 6.79}, "In": {"Vzz_1e21_V_per_m2": null}, "Ga": {"Vzz_1e21_V_per_m2": -5.37, "asymmetry": 0.0, "Vzz_axis": "along c", "isotope": "69Ga", "quadrupole_coupling_size_MHz": 22.2, "highest_NQR_line_MHz": 11.1}}}, "structure": {"cell": {"a": 4.86, "c": 11.314}, "sites": [["Ba", "2a", 0, 0, 0], ["In", "4e", 0, 0, 0.3728], ["Ga", "4d", 0, 0.5, 0.25]], "relaxed_in": "r²SCAN", "starting_structure": "a calculated one from the Alexandria database"}, "ground_state": {"method": "r²SCAN", "program": "dft", "energy_above_hull_meV_per_atom": 42, "magnetic_order": "none"}, "notes_on_the_results": {"notes": ["In 10²¹ V/m², Vzz comes out as −0.63 (asymmetry 0.00) at In. That isn't given as a value, since it changes much with the k-points.", "By Löwdin's projections, Ga's p orbital along the axis of Vzz holds 0.76 electrons, and the two across it 0.62 each on average. These counts move charge from anions to cations, so they compare only between sites with like neighbours, and to about 0.03 electron. In our tests an imbalance of under 0.2 electron followed the gradient poorly.", "At Ba, a coarser mesh of k-points may change the gradient by up to a quarter, or by 0.04 × 10²¹ V/m² where it is small.", "The remaining notes are on the crystal's structure and ground state.", "Another structure of this formula, one built by analogy with a form of BaGa₂Al₂, in space group I4/mmm too but with its atoms arranged differently, lies 41 meV per atom below the crystal."]}, "run_times": {"this_property": ["r²SCAN single point with electric field gradients (5 atoms, 3,200 k-points): 12 s on 16 vCPUs (Intel Xeon).", "r²SCAN single point with electric field gradients (5 atoms, 1,600 k-points): 27 s on 4 vCPUs (Intel Xeon).", "r²SCAN single point (5 atoms, 600 k-points): 15 s on 4 vCPUs (Intel Xeon).", "Together these used 6.0 vCPU-minutes."]}}